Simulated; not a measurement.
{"title": "Ligand exchange on a hydrogen-ended face, on Si(100)-(2×1), with one H on each dimer atom: As(NMe₂)₃ binds at Si–H and loses NMe₂ as HNMe₂", "sort": "ligand exchange on a hydrogen-ended face", "process": "Steps of this sort occur in a precursor's half-cycle of atomic layer deposition. These molecules and this surface are one of many combinations that were calculated for comparison, and need not be a working process.", "equation": "Si–H* + As(NMe₂)₃ → Si–As(NMe₂)₂* + HNMe₂", "notation": "A star marks what is bound to the surface. NMe₂ is dimethylamido.", "surface": "Si(100)-(2×1), with one H on each dimer atom", "molecules": ["As(NMe₂)₃, tris(dimethylamino)arsine", "HNMe₂, dimethylamine"], "series": [{"series": "on several surfaces: As(NMe₂)₃ binds at X–H and loses NMe₂ as HNMe₂", "what_changes": "the surface", "here": "Si(100)-(2×1), with one H on each dimer atom"}, {"series": "on Si(100)-(2×1), with one H on each dimer atom: M(NMe₂)₃ binds at Si–H and loses NMe₂ as HNMe₂", "what_changes": "the central atom M", "here": "As"}, {"series": "on Si(100)-(2×1), with one H on each dimer atom: AsL₃ binds at Si–H and loses L as HL", "what_changes": "the ligand L", "here": "NMe₂"}], "method": {"slab": "The slab was cut from the bulk crystal, with 7 atomic layers and an H-capped back. The lowest 2 layers and their H are held. The cell has r²SCAN+rVV10's own lattice constants. This is the flat monohydride, whereas a wafer that was last cleaned in HF is rougher and richer in H. For this record DFT relaxed all but the 32 held atoms of the slab's 80 (Si₅₆H₂₄), in a periodic cell of 10.87 by 10.87 Å at 90° (1.18 nm²) that is 30 Å high. Any DFT that went into making the slab beforehand, as for its lattice constants, was done in our DFT code, another plane-wave PAW code.", "dft": "Plane-wave PAW DFT in VASP 6.6.1, with a cutoff of 500 eV, a 2×2 mesh of k-points shifted from Γ by 0.5 and 0.5 of a step, Gaussian smearing of 0.01 eV and a dipole correction. Each gas is one molecule in a box, at the same cutoff. The PAW datasets are VASP's As_d, C_GW_new, H_GW, N_GW_new and Si, whose projectors are applied in real space on slabs. Structures were converged on r²SCAN+rVV10's own forces, to 0.03 eV/Å unless a doubt says otherwise, by our optimiser, in which a learned potential only chooses the next point. Each energy is then a single point from a fresh start, with its total moment held at a whole number. Where a closed shell on a slab had orbitals that polarise easily, or a narrow gap, a start with opposed moments was tried too, and a triplet if that won, if the gap was narrow or, in r²SCAN+rVV10, if one atom had filled and empty levels close together. A molecule with a small gap was tried at other total moments. Other methods began from r²SCAN+rVV10's moments, and on a slab kept an open shell's total. The lowest state is given, and that search can miss a lower one. The values in HSE06-D3(BJ), rev-vdW-DF2 and RPBE are such single points on r²SCAN+rVV10's structures, and not those methods' own minima or saddles. RPBE has no dispersion term, so can put a state that dispersion binds, as it does a large adsorbed molecule, far too high. Short launches in RPBE start each run, seed its spins, and print the charges of r²SCAN+rVV10's orbitals, which they then hold still. Their energies and forces, of which VASP can warn, aren't used.", "search": "Paths were searched with the potential PET-MAD (PET-MAD-S 1.6, learned from r²SCAN without spin), with D3(BJ) added. From 2 choices of reacting atoms it relaxed 254 poses with the bonds half made, tried to climb from 37 of them to saddles, and drove the bonds from 20 other starts, and found 8 paths, repeats included. A second learned potential made 149 further searches for saddles and relaxed 200 poses of the adsorbed gas. The path that is given began as the second potential's proposal. 3 of the lowest paths were then tried in DFT. The record gives one that runs downhill from the gas if there is one, and otherwise the lowest, preferring those without side reactions. Each saddle has a negative curvature in DFT, and was followed down on both sides. A lower path, or another reaction altogether, may exist. Any barrier between the gas and the path's start wasn't searched for in DFT.", "zero_point_terms": "They are harmonic, from the vibrations of 18 atoms at and around the reacting bonds, with all the others held. Each is for r²SCAN+rVV10's own states, and needn't suit a method whose value is between others. None is given for a value whose free molecule isn't wholly among those atoms. DFT's are from central differences of 0.03 Å, which soften the turning of an X–H, so that a free H₂'s or HF's reads up to about 200i cm⁻¹. "}, "known_errors": ["This sort of step hasn't been checked against measurements. Where 17 of our saddles' energies from the gas were set against experiments, mostly for small molecules on silicon and metals, r²SCAN+rVV10 was off by 0.38 eV on average (70% of their mean size), and too low in 16. On the same structures the error was 0.30 eV (55%) in rev-vdW-DF2, 0.28 eV (51%) in RPBE. These checks, and any counts of repeated searches, are from calculations in our DFT code, another code. On our DFT code's structures for 81 cases, VASP's barriers and energies differed from that code's by a mean 0.016 eV in r²SCAN+rVV10 (1.4% of their mean size), by 0.009 eV or less in HSE06-D3(BJ) and RPBE (under 1%), and by 0.031 eV in rev-vdW-DF2 (3%). In the 38 quickest of 64 cases that were repeated whole, r²SCAN+rVV10's values differed by a median 0.013 eV (1%). But three of those searches ended with another path or site, and had values up to fourfold, or 1.5 eV, apart.", "In 97 random steps of this kind, searched with one potential, a second search with twice the tries found a path more than 0.1 eV lower, or one with no barrier, in 16, where barriers averaged 0.9 eV. Three slower ones hadn't ended, and neither search can find a mechanism that wasn't among its routes.", "In our DFT code, a finer k-mesh moved barriers and reaction energies by under 0.01 eV on average (under 1%), and by 0.17 eV at most.", "Energies are electronic ones, extrapolated to no smearing, with no zero-point, thermal or entropy terms and no spin–orbit coupling. They hold for this slab and coverage, and the slab's size wasn't varied for this case."], "doubts": ["Some of these results are doubtful; see the notes after them."], "reacting_bonds": {"site_and_mechanism": "at a SiH bonded to three Si, with that group's own hydrogen", "bonds_to_form": ["H79–N92", "As81–Si55"], "bonds_to_break": ["Si55–H79"], "bonds_free_to_break_or_stay": ["As81–N92"]}, "outcome": "One saddle was found on the path.", "values": [{"quantity": "barrier", "definition": "The energy of the saddle less that of the adsorbed complex. The path itself starts 0.11 eV above the latter, and no barrier between those two was calculated.", "eV": {"r²SCAN+rVV10": 0.64, "HSE06-D3(BJ)": 0.67, "rev-vdW-DF2": 0.59, "RPBE": 0.64}, "agreement": "The slab's 3 methods with dispersion span 0.08 eV, or 13% of r²SCAN+rVV10's value.", "zero_point_term_to_add_eV": {"r²SCAN+rVV10": -0.03}}, {"quantity": "saddle's energy from the gas", "definition": "The energy of the saddle less that of the reactants apart. It's negative where the saddle lies below the gas's level.", "eV": {"r²SCAN+rVV10": 0.12, "HSE06-D3(BJ)": 0.01, "rev-vdW-DF2": 0.06, "RPBE": 1.07}, "agreement": "The slab's 3 methods with dispersion agree on the sign, and span 0.11 eV, or 92% of r²SCAN+rVV10's value. RPBE, without dispersion, has the same sign as r²SCAN+rVV10."}, {"quantity": "reverse barrier", "definition": "The energy of the saddle less that of the path's end.", "eV": {"r²SCAN+rVV10": 0.45, "HSE06-D3(BJ)": 0.52, "rev-vdW-DF2": 0.45, "RPBE": 0.26}, "agreement": "The slab's 3 methods with dispersion span 0.07 eV, or 16% of r²SCAN+rVV10's value.", "zero_point_term_to_add_eV": {"r²SCAN+rVV10": -0.12}}, {"quantity": "largest rise", "definition": "Each method's own largest rise from one state to a later one, between the reactants and the products, among the states that it calculated. In r²SCAN+rVV10 it's from the adsorbed complex to the saddle.", "eV": {"r²SCAN+rVV10": 0.64, "HSE06-D3(BJ)": 0.67, "rev-vdW-DF2": 0.59, "RPBE": 1.07}, "agreement": "The slab's 3 methods with dispersion span 0.08 eV, or 13% of r²SCAN+rVV10's value.", "zero_point_term_to_add_eV": {"r²SCAN+rVV10": -0.03}}, {"quantity": "adsorption energy", "definition": "The energy of the adsorbed complex less that of the reactants apart. It's negative where the gas binds, before it reacts. Only places near the reacting sites were searched.", "eV": {"r²SCAN+rVV10": -0.53, "HSE06-D3(BJ)": -0.67, "rev-vdW-DF2": -0.53, "RPBE": 0.43}, "agreement": "The slab's 3 methods with dispersion agree on the sign, and span 0.14 eV, or 26% of r²SCAN+rVV10's value. RPBE, without dispersion, has the opposite sign to r²SCAN+rVV10."}, {"quantity": "reaction energy", "definition": "The energy of the products apart less that of the reactants apart. It's negative where the step releases energy. The surface after was relaxed from this path's end, and may not be in its lowest form.", "eV": {"r²SCAN+rVV10": -0.46, "HSE06-D3(BJ)": -0.68, "rev-vdW-DF2": -0.49, "RPBE": 0.02}, "agreement": "The slab's 3 methods with dispersion agree on the sign, and span 0.22 eV, or 48% of r²SCAN+rVV10's value."}, {"quantity": "reaction energy to the lowest product found", "definition": "The same equation's energy, to the lowest product of a separate search over sites and conformers, which a learned potential proposed and DFT relaxed. No path to that product was calculated. This case's series take this value. Its route or site, before it relaxed: at a SiH bonded to three Si, with that group's own hydrogen. In it Si55 is bonded to Si42, Si47, As81 and Si54; As81 is bonded to N92, N101 and Si55.", "eV": {"r²SCAN+rVV10": -0.67, "HSE06-D3(BJ)": -0.96, "rev-vdW-DF2": -0.71, "RPBE": -0.21}, "agreement": "The slab's 3 methods with dispersion agree on the sign, and span 0.29 eV, or 43% of r²SCAN+rVV10's value. RPBE, without dispersion, has the same sign as r²SCAN+rVV10."}, {"quantity": "reaction energy before anything leaves", "definition": "The energy of the path's end less that of the reactants apart.", "eV": {"r²SCAN+rVV10": -0.34, "HSE06-D3(BJ)": -0.51, "rev-vdW-DF2": -0.39, "RPBE": 0.81}, "agreement": "The slab's 3 methods with dispersion agree on the sign, and span 0.17 eV, or 50% of r²SCAN+rVV10's value. RPBE, without dispersion, has the opposite sign to r²SCAN+rVV10."}, {"quantity": "desorption energy of what leaves", "definition": "The energy of the products apart less that of the path's end. It includes the surface's relaxation afterwards, and no barrier to it was searched for.", "eV": {"r²SCAN+rVV10": -0.12, "HSE06-D3(BJ)": -0.17, "rev-vdW-DF2": -0.11, "RPBE": -0.79}, "agreement": "The slab's 3 methods with dispersion agree on the sign, and span 0.06 eV, or 50% of r²SCAN+rVV10's value. RPBE, without dispersion, has the same sign as r²SCAN+rVV10.", "zero_point_term_to_add_eV": {"r²SCAN+rVV10": -0.02}}], "rate_constants": {"about": "log₁₀ of rates in s⁻¹ over one saddle at one site, by harmonic transition-state theory. Each takes its method's energies, and r²SCAN+rVV10's quantum vibrations of the atoms that the zero-point terms cover, with those under 50 cm⁻¹ raised to that. The spread is that of the methods with dispersion. It isn't the whole error, since tunnelling, other paths, anharmonic motion and the other atoms' entropy are left out. None is given where a barrier is too low for the theory, or from a molecule that the method binds by under 3kT. They haven't been checked against measurements, and aren't rates of growth or etching.", "tables": [{"of": "From the adsorbed complex over the saddle. The molecule can desorb instead, so this doesn't rank gases by how readily they react.", "rates": [{"celsius": 100, "log10_per_second": {"r²SCAN+rVV10": 4.5, "HSE06-D3(BJ)": 4.1, "rev-vdW-DF2": 5.2, "RPBE": null}, "spread_in_decades": 1.1}, {"celsius": 200, "log10_per_second": {"r²SCAN+rVV10": 6.3, "HSE06-D3(BJ)": 6.0, "rev-vdW-DF2": 6.8, "RPBE": null}, "spread_in_decades": 0.8}, {"celsius": 300, "log10_per_second": {"r²SCAN+rVV10": 7.4, "HSE06-D3(BJ)": 7.2, "rev-vdW-DF2": 7.9, "RPBE": null}, "spread_in_decades": 0.7}, {"celsius": 400, "log10_per_second": {"r²SCAN+rVV10": 8.3, "HSE06-D3(BJ)": 8.0, "rev-vdW-DF2": 8.7, "RPBE": null}, "spread_in_decades": 0.7}]}]}, "notes": ["Where two minima follow each other on the path, the saddle between them wasn't located. They can differ in conformation or in bonding.", "HSE06-D3(BJ)'s exact exchange is on VASP's coarser grid (PRECFOCK = Fast). "], "states": {"about": "All of these are r²SCAN+rVV10's, unless a key names another method. An atom's number is its place in the cell, and a bonded neighbour is any atom within about 1.3 times the sum of the covalent radii, which at a saddle can be a mere contact. Energies count from the surface before the step, with any arriving gas far away. An imaginary wavenumber is from DFT's curvature along a direction that the optimiser's model gave, so its size is roughly a lower limit. Stiff vibrations are the harmonic ones above 1300 cm⁻¹, of the atoms around the reacting bonds alone. A slab's gap and edges are those of the whole thin slab at its k-points, surface states and underside included, so they aren't the material's own. Those points omit Γ, so they can overstate even the slab's gap, and serve only to compare states. Where a molecule has no bound empty level, its LUMO is a state of its box. The dipole is the whole cell's, and is positive where its positive end is on top. Bader's charges are left out where their basins were doubtful, and on a slab with covalent bonds between like atoms, where their signs can mislead. Hirshfeld's are on another scale, and are usually several times smaller. ", "in_order": [{"state": "the surface before the step", "is": "a minimum", "lengths_Å": {"Si55–H79": 1.49}, "stiff_vibrations_per_cm": [2152, 2159], "bonded_neighbours_Å": {"Si55": "H79 1.49, Si47 2.35, Si42 2.36, Si54 2.41", "H79": "Si55 1.49"}, "hirshfeld_charges_e": {"Si55": 0.07, "H79": -0.07}, "gap_eV": {"r²SCAN+rVV10": 1.69, "HSE06-D3(BJ)": 2.12}, "band_edges_from_the_vacuum_eV": {"r²SCAN+rVV10": {"highest_filled": -5.26, "lowest_empty": -3.56}, "HSE06-D3(BJ)": {"highest_filled": -5.5, "lowest_empty": -3.38}}, "dipole_e_Å": 0.04}, {"state": "the arriving gas", "is": "a molecule of AsC₆H₁₈N₃", "lengths_Å": {"As81–N92": 1.88}, "bonded_neighbours_Å": {"As81": "N101 1.86, N83 1.86, N92 1.88", "N92": "C93 1.46, C91 1.46, As81 1.88"}, "hirshfeld_charges_e": {"As81": 0.34, "N92": -0.15}, "homo_lumo_gap_eV": {"r²SCAN+rVV10": 4.43, "HSE06-D3(BJ)": 4.86}}, {"state": "the adsorbed complex", "is": "a minimum off the path, the lowest that was found with the gas whole, which may lie at another site", "energy_eV": -0.53, "lengths_Å": {"As81–N92": 1.86, "As81–H76": 3.05, "As81–H79": 3.12}, "bonded_neighbours_Å": {"H76": "Si52 1.49", "H79": "Si55 1.49", "As81": "N83 1.86, N92 1.86, N101 1.88", "N92": "C93 1.45, C91 1.45, As81 1.86"}, "hirshfeld_charges_e": {"H76": -0.07, "H79": -0.07, "As81": 0.36, "N92": -0.15}, "gap_eV": {"r²SCAN+rVV10": 1.38, "HSE06-D3(BJ)": 2.12}, "dipole_e_Å": 0.18}, {"state": "the path's start", "is": "a minimum", "energy_eV": -0.42, "lengths_Å": {"H79–N92": 2.39, "As81–Si55": 4.82, "Si55–H79": 1.49, "As81–N92": 1.86}}, {"state": "intermediate 1", "is": "a minimum", "energy_eV": -0.49, "lengths_Å": {"H79–N92": 2.63, "As81–Si55": 4.13, "Si55–H79": 1.49, "As81–N92": 1.85}}, {"state": "the saddle", "is": "a saddle", "energy_eV": 0.12, "lengths_Å": {"H79–N92": 1.24, "As81–Si55": 4.03, "Si55–H79": 1.89, "As81–N92": 1.99}, "angles_deg": {"Si55–H79–N92": 170, "As81–N92–H79": 101, "H79–Si55–As81": 29, "N92–As81–Si55": 49}, "imaginary_wavenumber_per_cm": 521, "bonded_neighbours_Å": {"Si55": "H79 1.89, Si42 2.36, Si47 2.37, Si54 2.42", "H79": "N92 1.24, Si55 1.89", "As81": "N101 1.82, N83 1.86, N92 1.99", "N92": "H79 1.24, C91 1.47, C93 1.47, As81 1.99"}, "hirshfeld_charges_e": {"Si55": -0.07, "H79": 0.01, "As81": 0.41, "N92": -0.07}, "gap_eV": {"r²SCAN+rVV10": 1.6, "HSE06-D3(BJ)": 2.05}, "dipole_e_Å": 1.21}, {"state": "intermediate 2", "is": "a minimum", "energy_eV": 0.06, "lengths_Å": {"H79–N92": 1.04, "As81–Si55": 3.16, "Si55–H79": 2.39, "As81–N92": 2.18}}, {"state": "the path's end", "is": "a minimum", "energy_eV": -0.34, "lengths_Å": {"H79–N92": 1.02, "As81–Si55": 2.53, "Si55–H79": 3.14, "As81–N92": 3.7}, "bonded_neighbours_Å": {"Si55": "Si47 2.39, Si42 2.40, Si54 2.40, As81 2.53", "H79": "N92 1.02", "As81": "N101 1.83, N83 1.84, Si55 2.53", "N92": "H79 1.02, C93 1.45, C91 1.45"}, "hirshfeld_charges_e": {"Si55": 0.0, "H79": 0.08, "As81": 0.29, "N92": -0.15}, "gap_eV": {"r²SCAN+rVV10": 1.54, "HSE06-D3(BJ)": 2.0}, "dipole_e_Å": 0.48}, {"state": "the surface after the step", "is": "a minimum", "lengths_Å": {"As81–Si55": 2.47}, "stiff_vibrations_per_cm": [2152], "bonded_neighbours_Å": {"Si55": "Si47 2.37, Si42 2.38, Si54 2.41, As81 2.47", "As81": "N101 1.84, N83 1.88, Si55 2.47"}, "hirshfeld_charges_e": {"Si55": 0.01, "As81": 0.25}, "gap_eV": {"r²SCAN+rVV10": 1.65, "HSE06-D3(BJ)": 2.12}, "band_edges_from_the_vacuum_eV": {"r²SCAN+rVV10": {"highest_filled": -4.84, "lowest_empty": -3.19}, "HSE06-D3(BJ)": {"highest_filled": -5.19, "lowest_empty": -3.06}}, "dipole_e_Å": 0.28}, {"state": "the leaving gas", "is": "a molecule of C₂H₇N", "lengths_Å": {"H79–N92": 1.01}, "bonded_neighbours_Å": {"H79": "N92 1.01", "N92": "H79 1.01, C93 1.45, C91 1.45"}, "hirshfeld_charges_e": {"H79": 0.1, "N92": -0.17}, "homo_lumo_gap_eV": {"r²SCAN+rVV10": 5.13, "HSE06-D3(BJ)": 5.61}}]}, "structures": {"about": "Positions in Å of the reacting groups and the atoms that hold them, with the vacuum along +z. The slab is periodic in its plane, so two bonded atoms may be printed a cell apart. The minima and saddles are r²SCAN+rVV10's.", "the path's start": "Si42 6.87 9.44 13.72; Si47 9.59 12.15 13.72; Si54 10.36 8.66 14.94; Si55 8.66 10.37 14.94; H79 8.31 10.76 16.33; As81 8.80 11.70 19.57; C82 7.97 13.59 17.68; N83 7.92 13.29 19.10; C84 8.36 14.45 19.88; H85 7.65 12.72 17.09; H86 7.29 14.42 17.47; H87 8.98 13.89 17.33; H88 9.37 14.79 19.60; H89 8.35 14.22 20.94; H90 7.67 15.28 19.69; C91 6.22 10.83 18.45; N92 7.64 10.61 18.62; C93 8.02 9.21 18.53; H94 5.62 10.20 19.13; H95 5.98 11.88 18.65; H96 5.92 10.60 17.42; H97 7.75 8.80 17.54; H98 9.10 9.11 18.65; H99 7.52 8.59 19.29; C100 6.82 11.87 21.64; N101 8.23 11.75 21.34; C102 8.90 10.80 22.21; H103 6.35 12.57 20.94; H104 6.29 10.91 21.58; H105 6.68 12.26 22.66; H106 8.44 9.80 22.20; H107 9.95 10.70 21.92; H108 8.87 11.16 23.25", "the saddle": "Si42 6.91 9.47 13.71; Si47 9.57 12.11 13.75; Si54 10.31 8.71 14.93; Si55 8.59 10.41 15.08; H79 8.13 10.67 16.89; As81 9.43 11.74 18.79; C82 8.14 13.74 17.32; N83 8.49 13.33 18.69; C84 9.11 14.43 19.41; H85 7.80 12.89 16.73; H86 7.33 14.47 17.37; H87 8.99 14.20 16.79; H88 10.02 14.81 18.90; H89 9.37 14.14 20.42; H90 8.40 15.26 19.46; C91 6.52 11.03 18.34; N92 7.91 10.65 18.11; C93 8.17 9.24 18.44; H94 6.14 10.57 19.26; H95 6.43 12.11 18.42; H96 5.92 10.68 17.49; H97 7.49 8.60 17.86; H98 9.20 8.98 18.17; H99 8.02 9.06 19.51; C100 8.09 11.80 21.35; N101 9.29 11.53 20.60; C102 10.22 10.63 21.25; H103 7.44 12.47 20.78; H104 7.53 10.88 21.58; H105 8.34 12.29 22.30; H106 9.76 9.66 21.50; H107 11.08 10.44 20.59; H108 10.60 11.08 22.18", "the path's end": "Si42 6.88 9.46 13.79; Si47 9.58 12.11 13.77; Si54 10.38 8.63 14.91; Si55 8.70 10.33 15.10; H79 6.49 9.60 17.20; As81 9.87 11.14 17.19; C82 7.77 13.10 16.99; N83 8.82 12.53 17.79; C84 9.46 13.48 18.68; H85 7.20 12.31 16.49; H86 7.08 13.66 17.64; H87 8.13 13.80 16.22; H88 9.85 14.36 18.14; H89 10.29 13.01 19.21; H90 8.74 13.83 19.43; C91 5.58 9.38 19.00; N92 6.76 9.39 18.16; C93 7.47 8.13 18.19; H94 5.89 9.30 20.05; H95 5.02 10.31 18.88; H96 4.90 8.53 18.80; H97 6.84 7.25 17.98; H98 8.29 8.15 17.47; H99 7.91 7.98 19.19; C100 9.09 10.49 19.94; N101 9.97 10.30 18.81; C102 11.08 9.40 19.04; H103 8.21 11.05 19.62; H104 8.76 9.52 20.35; H105 9.60 11.04 20.74; H106 10.74 8.37 19.21; H107 11.75 9.40 18.18; H108 11.66 9.71 19.92"}, "notes_on_the_results": {"doubts": ["The products apart lie below the path's end, so the surface or the molecule has rearranged, and the desorption energy is no plain binding energy.", "Another proposed path, which might be lower, came to nothing in DFT. The path has a hump, at which no saddle was found."]}, "run_times": ["search for the step's paths with the learned potential PET-MAD and D3(BJ) (108 atoms): 7,654 s on 16 vCPUs (AMD EPYC).", "first guesses at the step's saddles with the learned potential PET-MAD and D3(BJ) (108 atoms): 270 s on 16 vCPUs (AMD EPYC).", "searches for saddles and their ends with a learned potential, and not DFT, 3 runs (108 atoms): 29 to 225 s each on one shared H100.", "relaxations with a learned potential, and not DFT, 2 runs (98 to 108 atoms): 13 to 28 s each on one shared H100.", "checks of the proposed structures with the learned potential PET-MAD and D3(BJ), 2 runs (108 atoms): 67 to 170 s each on 8 vCPUs (AMD EPYC, Intel Xeon).", "search for the lowest product with the learned potential PET-MAD and D3(BJ) (108 atoms): 478 s on 16 vCPUs (AMD EPYC).", "single points of a molecule or a capped cluster in HSE06-D3(BJ), ωB97M-V, r²SCAN+rVV10, in a triple-zeta basis, in PySCF, 3 runs (10 to 28 atoms): 36 to 315 s each on 8 vCPUs (AMD EPYC)."]}